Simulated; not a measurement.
{"formula": "VPO4·H2O", "space_group": "C2/c", "property": "refractive index and optical absorption", "method": {"name": "r²SCAN+U by independent particles, moved to HSE06's gap, without excitons, local fields, phonons or spin–orbit coupling", "program": "dft", "known_error": "We have no test on magnets, and in our tests on 54 other crystals with direct gaps over 1.2 eV, it missed the refractive index measured below the gap by 3% on average."}, "notes": ["In a magnet one shift for all transitions is crude, and those within an ion's own shell, which colour many such crystals, are missing.", "The onsets share the error of HSE06's gap. In our tests on seven magnetic oxides of Ti or V, HSE06's gap was 0.9 to 2.2 eV wider than the measured one.", "Coordinates of k are in the reciprocal axes of the conventional cell.", "The remaining notes are on the crystal's structure and ground state.", "In our tests on oxides, the gap in r²SCAN with a U missed measured ones by 0.5 eV on average, and was about as often too wide as too narrow.", "r²SCAN+U can choose the wrong magnetic order, or give one to a crystal that really has none."], "caution": "Some of these results are doubtful; see the notes after them.", "values": {"refractive_index_at_long_wavelengths": 1.74, "electronic_permittivity": 3.02, "refractive_index_at_589_nm": 1.77, "refractive_index_at_589_nm_by_polarisation": {"at 52° from c": 1.66, "along b": 1.76, "at 27° from a": 1.87}, "birefringence_at_long_wavelengths": 0.189, "birefringence_at_589_nm": 0.21, "abbe_number": 35, "onset_of_direct_absorption_at_1_per_μm_eV": 3.49, "onset_above_band_gap_eV": 0.14, "onset_of_direct_absorption_at_10_per_μm_eV": 5.02, "direct_absorption_at_589_nm_per_μm": 0, "efficiency_of_an_ideal_solar_cell_0.5_μm_thick_by_direct_absorption_percent": 1.3}, "structure": {"cell": {"a": 6.667, "b": 7.869, "c": 7.363, "beta": 114.89}, "sites": [["V", "4c", 0.25, 0.25, 0], ["H", "8f", 0.0898, 0.0429, 0.7012], ["P", "4e", 0, 0.42, 0.25], ["O", "4e", 0, 0.8825, 0.25], ["O", "8f", 0.027, 0.3088, 0.0916], ["O", "8f", 0.2083, 0.4676, 0.8495]], "relaxed_in": "r²SCAN+U (U = 1 eV on V)", "starting_structure": "a guess, made by putting other elements into another crystal's structure, and relaxing or resizing it with learned potentials"}, "ground_state": {"method": "r²SCAN+U", "program": "dft", "energy_above_hull_meV_per_atom": 0, "magnetic_order": "ferromagnetic"}, "notes_on_the_results": {"notes": ["Every transition is moved up by 1.59 eV, which makes the least direct gap 3.38 eV, as in HSE06. The band gap in HSE06 is 3.35 eV, and without phonons nothing is absorbed between the two.", "The transition across r²SCAN+U's least direct gap, at the zone-boundary point k = (0.5, 0.5, −0.5), is forbidden or nearly so: its Kane energy 2|p|²/m is under 0.01 eV. The first transition at that point whose mean Kane energy is 1 eV or more lies 2.97 eV higher.", "Some polarisation reaches 1 per μm at 3.39 eV, but from 3.95 to 4.96 eV none does, and only at 5.07 eV do they all. The first polarisation lies at 21° from c and the last at 43° from c, 64° apart. In between, the strongest absorption falls back to 0.00 per μm, at 4.35 eV.", "Up to 10 eV, the mean ε₂, smoothed by 0.1 eV, has 5 peaks, of which the lowest in energy and the most prominent are 0.17 at 3.7 eV, 1.9 at 5.2 eV, 1.6 at 6.4 eV and 2.3 at 7.8 eV.", "A weaker band lies below the main absorption, and the onset at 1 per μm may be either's."]}, "run_times": {"this_property": ["HSE06 single point with band energies (18 atoms, 45 k-points, bands at 11 k-points, spin-polarised): 81 s on 16 vCPUs (Intel Xeon).", "r²SCAN+U single point with independent-particle optics (18 atoms, 288 k-points, 144-point k-mesh for the optics, 106 bands, k·p interpolation between the k-points, spin-polarised): 43 s on 16 vCPUs (Intel Xeon).", "r²SCAN+U single point with independent-particle optics (18 atoms, 288 k-points, 1 k-point for the optics, 34 empty bands, spin-polarised): 49 s on 16 vCPUs (Intel Xeon).", "Together these used 46 vCPU-minutes."]}}